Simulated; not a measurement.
{"formula": "OsSb2", "space_group": "Pnnm", "property": "relaxed structure and ground state", "method": {"name": "r²SCAN-L", "program": "VASP 6.6.1", "in_general": "The crystal is relaxed with density functional theory in VASP, a plane-wave PAW code, using r²SCAN-L, a meta-GGA functional that takes the density's Laplacian in place of the orbitals' kinetic energy, with spin. DFT starts from a learned potential's guess (PET-MAD or PET-OMat) where that lies near the starting structure, and from the starting structure too where the guess goes far. A few collinear magnetic orders are tried wherever a moment survives, and the relaxation keeps the starting symmetry unless such an order lowers it. All this is at 0 K, for perfectly ordered crystals, without zero-point energy, spin–orbit coupling, a Hubbard U or long-range dispersion forces. VASP gives the energies, forces and stresses, and our own optimiser moves the atoms and the cell, with the stress corrected for the finite cutoff. With moments it converges badly in VASP at these settings. In our tests on 16 small magnets a tenth of its runs failed, and only four crystals had a result after four or more hours on 16 CPUs. Four elements that it doesn't take here converged in it to energies that seem too low by over 0.1 eV per atom, and a compound could do the same.", "caveats": ["In our tests this functional took one or more elements, which it isn't run on, to energies that seem too low by over 0.1 eV per atom. A compound could do the same."]}, "values": {"volume_Å3_per_atom": 22.02, "density_g_per_cm3": 10.9, "formation_energy_eV_per_atom": -0.007, "band_gap_eV": 0.46, "least_direct_gap_eV": 0.82, "magnetic_order": "none"}, "structure": {"cell": {"a": 5.99, "b": 6.757, "c": 3.265}, "sites": [["Os", "2a", 0, 0, 0], ["Sb", "4g", 0.1819, 0.3592, 0]], "relaxed_in": "r²SCAN-L", "starting_structure": "a measured one from the Crystallography Open Database", "before_relaxation": {"space_group": "Pnnm", "cell": {"a": 5.938, "b": 6.696, "c": 3.204}, "sites": [["Os", "2a", 0, 0, 0], ["Sb", "4g", 0.1804, 0.3589, 0]]}}, "measured": ["Measured at 298 K: a = 5.938 Å, b = 6.696 Å and c = 3.204 Å (Bugaris et al., Inorganic Chemistry, 2014; COD 4340967). The relaxed volume is 3.7% larger. In the measured cell, the relaxed fractional coordinates put every atom within 0.01 Å of its measured place."], "notes_on_the_results": {"notes": ["Relaxed OsSb₂: space group Pnnm, 6 atoms in the primitive cell, 22.02 Å³ per atom, 10.90 g/cm³", "Neighbours: Os has 6 Sb (2 at 2.66 and 4 at 2.68 Å) and 2 Os at 3.26 Å. Sb has 3 Os (1 at 2.66 and 2 at 2.68 Å) and 1 Sb at 2.89 Å.", "Formation energy: −0.007 eV per atom, from hcp Os (space group P6_3/mmc) and rhombohedral Sb (space group R-3m).", "Magnetism: no moments survive from a start with parallel spins.", "Band gap (r²SCAN-L): 0.46 eV, indirect, from the zone-boundary point k = (0.5, 0.5, 0.5) to a point near k = (0, 0, 0.25). The least direct gap is 0.82 eV, at a point near k = (0, 0.24, 0.26). Here k is in the reciprocal axes of the conventional cell."]}, "run_times": {"this_calculation": ["VASP, r²SCAN-L single point, 3 runs (6 atoms): from 3.1 min (32 k-points, spin-polarised, light settings) to 7.6 min (160 k-points) on 4 vCPUs (AMD EPYC), summing to 16 min.", "The learned potential PET-OMat, finite-difference Hessian to precondition DFT's relaxation (6 atoms): 10 s on 4 vCPUs (AMD EPYC).", "VASP, r²SCAN-L relaxation (6 atoms, 72 k-points, 4 steps): 4.6 min on 16 vCPUs (AMD EPYC).", "VASP, r²SCAN-L single point with band energies (6 atoms, 160 k-points, bands at 231 k-points): 5.8 min on 16 vCPUs (AMD EPYC).", "Together these used 3.8 vCPU-hours."]}}